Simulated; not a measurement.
{"formula": "K8HBr3Cl4", "space_group": "R-3m", "property": "effective masses", "method": {"name": "r²SCAN+rVV10 without spin–orbit coupling or phonons, as the bare bands' conductivity masses, averaged over each edge's carriers at 300 K", "program": "The DFT code and BoltzTraP2 26.3.1", "known_error": "We have no test on bands as narrow as its holes', whose masses depend strongly on the functional, and whose real carriers often hop as small polarons, while in our tests the electrons' masses of 12 semiconductors were 8% off HSE06's."}, "notes": ["A carrier's mass is the harmonic mean over directions.", "The distance to the next band is the least at one k-point, among the states within 0.1 eV of the edge.", "A density-of-states mass gives the effective density of states at 300 K, and can lie under the conductivity mass where a band isn't parabolic.", "Values are capped at 50 mₑ. A heavier mass is only rough, and the interpolation's noise can make it far too light.", "The calculated cell is nearly 4 copies of a smaller one. That folds the bands, so the next band can be the same one, brought from another wavevector.", "The remaining notes are on the crystal's structure and ground state.", "The gap in r²SCAN+rVV10 is typically 20 to 30% too narrow, by our tests."], "values": {"electron_mass_mₑ": 0.68, "electron_masses_by_direction_mₑ": {"in the ab plane": 0.67, "along c": 0.69}, "electron_density_of_states_mass_mₑ": 0.65, "effective_density_of_conduction_states_at_300_K_per_cm3": 1.3e+19, "distance_to_the_next_conduction_band_eV": 0.78, "hole_mass_mₑ": 21, "hole_masses_by_direction_mₑ": {"in the ab plane": 16, "along c": "over 50"}, "hole_density_of_states_mass_mₑ": 18, "effective_density_of_valence_states_at_300_K_per_cm3": 1.9e+21, "distance_to_the_next_valence_band_eV": 1.61}, "structure": {"cell": {"a": 8.938, "c": 21.878}, "sites": [["K", "6c", 0, 0, 0.2457], ["K", "18h", 0.1607, 0.8393, 0.0844], ["H", "3a", 0, 0, 0], ["Br", "9e", 0.5, 0, 0], ["Cl", "3b", 0, 0, 0.5], ["Cl", "9d", 0.5, 0, 0.5]], "relaxed_in": "r²SCAN+rVV10", "starting_structure": "a calculated one from the Alexandria database"}, "ground_state": {"method": "r²SCAN+rVV10", "program": "dft", "energy_above_hull_meV_per_atom": 18, "magnetic_order": "none"}, "notes_on_the_results": {"notes": ["Holes: 16.0 mₑ in the ab plane and 51 along c, with a harmonic mean of 20.8. Their density-of-states mass, with all bands and valleys, is 18.1 mₑ. At the edge's own wavevector, the next band lies 1.82 eV lower. Among the states within 0.1 eV of the edge, that vertical distance falls to about 1.61 eV."]}, "run_times": {"this_property": ["r²SCAN+rVV10 single point with band energies, 5 runs (16 atoms, 3×3×3 k-mesh): from 7 s (bands at 19 k-points) to 40 s (bands at 320 k-points) on 16 vCPUs, summing to 83 s.", "r²SCAN+rVV10 single point with band energies (16 atoms, 3×3×3 k-mesh, bands at 1 k-point): 13 s on 4 vCPUs (Intel Xeon).", "BoltzTraP2, band interpolation and Boltzmann transport (16 atoms, 2 bands, 172 irreducible k-points): 3 s on 4 vCPUs (AMD EPYC).", "Together these used 23 vCPU-minutes."]}}